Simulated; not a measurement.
{"formula": "C12H14BiBr5N2", "space_group": "P2_1/c", "property": "Bader charges", "method": {"name": "r²SCAN+rVV10, with Bader's analysis of the density", "program": "our DFT code", "known_error": "In our tests on over 100 crystals, our DFT code's and VASP's mean charges of an element differed by 0.01 e in the median, and by about 0.3 e at most, in perchlorates, where our DFT code's match a calculation with all the electrons."}, "notes": ["Sites are numbered by element in the order of the structure's list, and are given only where an element's atoms differ by 0.05 e or more.", "A Bader charge is not an oxidation state: in a salt it's usually smaller, and in an alloy it also counts how the atoms share the space.", "Our own script averages the atoms' charges, and gives any maximum of the density on a bond between two like atoms of a non-metal or metalloid to those atoms.", "The values leave out spin–orbit coupling.", "The remaining notes are on the crystal's structure and ground state.", "Without spin–orbit coupling, the gap in r²SCAN+rVV10 of a compound of Pb, Bi or Po can be far wider than the real one, as it is in PbTe and Bi₂Te₃.", "With spin–orbit coupling a gap in r²SCAN+rVV10 is usually too narrow, so it needn't be nearer the real one than the gap without."], "values": {"mean_charges_e": {"N": -1.35, "H": 0.12, "Bi": 1.54, "C": 0.22, "Br": -0.63}, "charges_of_unlike_sites_e": {"H1": 0.16, "H2": 0.13, "H3": 0.12, "H4": 0.15, "H5": 0.09, "H6": 0.09, "H7": 0.1, "C1": 0.46, "C2": 0.03, "C3": 0.04, "C4": 0.48, "C5": 0.26, "C6": 0.04, "Br1": -0.58, "Br2": -0.64, "Br3": -0.63}, "mean_basin_volumes_Å3": {"N": 11.5, "H": 6.0, "Bi": 21.9, "C": 10.7, "Br": 41.4}}, "structure": {"cell": {"a": 5.808, "b": 16.461, "c": 10.054, "beta": 101.89}, "sites": [["N", "4e", 0.4775, 0.2053, 0.4075], ["H", "4e", 0.2242, 0.2219, 0.5223], ["H", "4e", 0.2269, 0.0783, 0.5913], ["H", "4e", 0.2525, 0.5358, 0.1541], ["H", "4e", 0.2763, 0.6804, 0.2099], ["H", "4e", 0.2946, 0.1962, 0.805], ["H", "4e", 0.3917, 0.6933, 0.6791], ["H", "4e", 0.4811, 0.1723, 0.9632], ["Bi", "2a", 0, 0, 0], ["C", "4e", 0.3364, 0.1772, 0.4879], ["C", "4e", 0.3412, 0.0969, 0.5243], ["C", "4e", 0.371, 0.5732, 0.1102], ["C", "4e", 0.3814, 0.6545, 0.1432], ["C", "4e", 0.4651, 0.2083, 0.8711], ["C", "4e", 0.4926, 0.0427, 0.4779], ["Br", "2b", 0.5, 0, 0], ["Br", "4e", 0.0343, 0.1551, 0.1305], ["Br", "4e", 0.079, 0.5813, 0.7539]], "relaxed_in": "r²SCAN+rVV10", "starting_structure": "a measured one from the Crystallography Open Database"}, "ground_state": {"method": "r²SCAN+rVV10", "program": "our DFT code", "energy_above_hull_meV_per_atom": 163, "magnetic_order": "none"}, "run_times": {"this_property": ["Our DFT code, r²SCAN+rVV10 single point with Bader charges (68 atoms, 48 k-points): 49 s on 16 vCPUs (AMD EPYC)."]}}